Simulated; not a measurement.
{"formula": "Ti2V4Al3C3", "space_group": "C2/c", "property": "optical response and colour of a metal", "method": {"name": "r²SCAN", "program": "dft", "known_error": "In our tests on 21 metals, its reflectance near 633 nm missed the measured one by 4 percentage points in the median, but by 19 to 28 in copper, TiN and AuAl₂, and in an earlier test by 38 in VN."}, "notes": ["The spectrum is that of independent particles, without local fields or spin–orbit coupling. The free electrons' damping isn't calculated, but taken as 0.1 eV. The transitions between bands are smeared by 0.1 eV, and their lifetimes, which would smooth peaks and dips, are left out.", "A reflectance is a flat surface's at normal incidence, and the colour is that of its mirror reflection in daylight. They and ε are means over polarisations. The film is free-standing and has that mean ε, and the sunlight is AM1.5G. The sphere is far smaller than the wavelength, and a value for a range is a mean over photon energy.", "The lowest plasmon is taken as the first energy at which ε₁ rises through zero with an ε₂ under 2, or under 5 if that zero is sharp. The strongest peak of energy loss can lie far higher. Over 8 eV ε₁ often grazes zero, so the plasmon can be many eV wide, and another zero could have counted. Its energy hasn't been tested against measurement."], "values": {"unscreened_plasma_energy_of_free_electrons_eV": 2.8, "least_unscreened_plasma_energy_over_polarisations_eV": 1.86, "polarisation_of_plasmon_and_onset": "in the direction in which the crystal conducts best", "lowest_plasmon_eV": 18.09, "interband_onset_eV": null, "reflectance_percent": {"450 nm": 46, "550 nm": 47, "633 nm": 46, "650 nm": 46}, "permittivity_at_633_nm": {"ε1": 7.3, "ε2": 17}, "interband_ε2": {"0.5 eV": 54, "0.75 eV": 35, "1 eV": 32, "1.25 eV": 23, "1.5 eV": 17, "2 eV": 17, "3 eV": 15, "5 eV": 14}, "colour_CIELAB": {"L*": 74, "a*": -2, "b*": 1, "C*": 2}, "sunlight_absorbed_by_an_opaque_piece_percent": 48, "daylight_through_a_10_nm_film_percent": 25, "width_of_hyperbolic_range_eV": 0.0, "absorption_of_a_small_sphere_in_water_um2_per_um3": {"400 to 700 nm": 12, "700 to 1350 nm": 6.1}, "mean_interband_ε2_from_800_to_2500_nm": 30}, "structure": {"cell": {"a": 8.804, "b": 5.082, "c": 13.621, "beta": 102.54}, "sites": [["Ti", "8f", 0.0508, 0.0821, 0.9075], ["V", "8f", 0.1109, 0.4131, 0.0824], ["V", "8f", 0.2241, 0.4183, 0.4176], ["Al", "4e", 0, 0.5538, 0.25], ["Al", "8f", 0.1816, 0.0976, 0.2509], ["C", "4c", 0.25, 0.25, 0], ["C", "8f", 0.0849, 0.2548, 0.4999]], "relaxed_in": "r²SCAN", "starting_structure": "a calculated one from the Open Quantum Materials Database"}, "ground_state": {"method": "r²SCAN", "program": "dft", "energy_above_hull_meV_per_atom": 0, "magnetic_order": "none"}, "notes_on_the_results": {"notes": ["The free electrons' plasma energy is 2.80 eV (3.2 along a, 3.1 along b and 1.9 perpendicular to the ab plane). The plasmon is given for light polarised in the direction in which the crystal conducts best. That polarisation's ε₁ first rises through zero at 1.43 eV, but with an ε₂ of 18 that is too damped to count as a plasmon. The lowest zero that is sharp, or has little loss, is the plasmon at 18.09 eV.", "For light polarised in the direction in which the crystal conducts best, the ε₂ of the transitions between bands is already over 1 at 0.3 eV, the lowest energy that is looked at, so no onset is given. A clear window, in which it stays under 1 just above the plasmon, is looked for only where the plasmon lies under 5 eV.", "At 633 nm, depending on the polarisation, the reflectance runs from 45 to 48%, a contrast of 4 points by the unrounded values.", "Between 0.5 and 5 eV, a small sphere of it in water absorbs with its most prominent peak at 3.66 eV, where its cross-section for each volume is 26 μm² per μm³ and ε is 1.1 + 9.9i for the polarisation that absorbs most. By 5 eV that cross-section has risen further, to 35. The sphere's plasmon needs ε₁ near −3.5 and a small ε₂.", "From 0.48 eV to 1.43 eV, ε₁ is negative for one polarisation and positive for another, and that is the widest of several such stretches. But to count as hyperbolic it has to be larger in size than ε₂ in both, and no such range is 0.05 eV wide. Within that stretch it comes nearest at 0.72 eV, where ε is −17 + 42i at 5° from a and 13 + 32i nearly perpendicular to the ab plane."]}, "run_times": {"this_property": ["r²SCAN single point with independent-particle optics (24 atoms, 200 k-points, 100-point k-mesh for the optics, 255 bands, k·p interpolation between the k-points): 1.9 min on 16 vCPUs (AMD EPYC)."]}}